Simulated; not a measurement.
{"formula": "Bi3O2Se3", "space_group": "I4/mmm", "property": "infrared spectrum", "method": {"name": "r²SCAN+rVV10, from the harmonic vibrations at Γ and the Born charges, with the response to a field in r²SCAN", "program": "dft", "known_error": "In our tests of r²SCAN on 200 measured infrared and Raman lines of 41 crystals, half of the frequencies were within 1.6% and nine in ten within 7%, soft ones worst, but no intensity was compared with a measurement."}, "notes": ["By symmetry, the optical modes are 7A1g + B1g + 8Eg, seen in Raman spectra alone; 6A2u + 7Eu, seen in infrared spectra alone; and B2u, seen in neither.", "Only a few kinds of bond are examined in naming a mode's motion, so it may also stretch others.", "The lines are at their harmonic, transverse frequencies, and a negative one is imaginary. Stability away from Γ wasn't calculated. Intensities are areas, averaged over directions and for a mole of the formula as it's written. A relative one has the largest as 100, and is null where symmetry forbids the line. Brackets give the direction of the field that is absorbed. Only the main shares of the kinetic energy are given.", "The remaining notes are on the crystal's structure and ground state.", "The ground state's two gaps alone don't show whether spin–orbit coupling has inverted the bands.", "Without spin–orbit coupling, the gap in r²SCAN+rVV10 of a compound of Pb, Bi or Po can be far wider than the real one, as it is in PbTe and Bi₂Te₃.", "With spin–orbit coupling a gap in r²SCAN+rVV10 is usually too narrow, unless the bands are inverted, so it needn't be nearer the real one than the gap without."], "caution": "Some of these results are doubtful; see the notes after them.", "values": {"infrared_active_lines": 13, "strongest_line_cm-1": 219, "its_intensity_km_per_mol": 3560, "total_intensity_km_per_mol": 8846, "highest_polar_longitudinal_frequency_cm-1": 480, "lines": [{"frequency_cm-1": -9, "symmetry": "Eg", "relative_intensity": null, "raman_active": true, "kinetic_energy": "Bi 82%"}, {"frequency_cm-1": 16, "symmetry": "Eu (⊥ c)", "relative_intensity": 3, "raman_active": false, "kinetic_energy": "Bi 74%, Se 25%"}, {"frequency_cm-1": 25, "symmetry": "Eg", "relative_intensity": null, "raman_active": true, "kinetic_energy": "Bi 82%, Se 18%"}, {"frequency_cm-1": 42, "symmetry": "A1g", "relative_intensity": null, "raman_active": true, "kinetic_energy": "Bi 83%"}, {"frequency_cm-1": 50, "symmetry": "A2u (∥ c)", "relative_intensity": 0, "raman_active": false, "kinetic_energy": "Bi 50%, Se 49%"}, {"frequency_cm-1": 50, "symmetry": "Eu (⊥ c)", "relative_intensity": 3, "raman_active": false, "kinetic_energy": "Bi 95%"}, {"frequency_cm-1": 51, "symmetry": "Eg", "relative_intensity": null, "raman_active": true, "kinetic_energy": "Bi 96%"}, {"frequency_cm-1": 61, "symmetry": "Eu (⊥ c)", "relative_intensity": 3, "raman_active": false, "kinetic_energy": "Se 77%, Bi 20%"}, {"frequency_cm-1": 69, "symmetry": "Eu (⊥ c)", "relative_intensity": 27, "raman_active": false, "kinetic_energy": "Se 85%"}, {"frequency_cm-1": 72, "symmetry": "A1g", "relative_intensity": null, "raman_active": true, "kinetic_energy": "Bi 65%, Se 33%"}, {"frequency_cm-1": 73, "symmetry": "Eg", "relative_intensity": null, "raman_active": true, "kinetic_energy": "Se 97%"}, {"frequency_cm-1": 85, "symmetry": "Eg", "relative_intensity": null, "raman_active": true, "kinetic_energy": "Se 84%"}, {"frequency_cm-1": 86, "symmetry": "Eu (⊥ c)", "relative_intensity": 51, "raman_active": false, "kinetic_energy": "Se 75%, Bi 24%"}, {"frequency_cm-1": 91, "symmetry": "A2u (∥ c)", "relative_intensity": 3, "raman_active": false, "kinetic_energy": "Se 71%, Bi 29%"}, {"frequency_cm-1": 93, "symmetry": "A1g", "relative_intensity": null, "raman_active": true, "kinetic_energy": "Se 75%, Bi 25%"}, {"frequency_cm-1": 94, "symmetry": "Eg", "relative_intensity": null, "raman_active": true, "kinetic_energy": "Se 78%, Bi 22%"}, {"frequency_cm-1": 110, "symmetry": "A2u (∥ c)", "relative_intensity": 0, "raman_active": false, "kinetic_energy": "Se 72%, Bi 28%"}, {"frequency_cm-1": 144, "symmetry": "A2u (∥ c)", "relative_intensity": 0, "raman_active": false, "kinetic_energy": "Bi 98%"}, {"frequency_cm-1": 145, "symmetry": "A1g", "relative_intensity": null, "raman_active": true, "kinetic_energy": "Bi 100%"}, {"frequency_cm-1": 201, "symmetry": "A2u (∥ c)", "relative_intensity": 12, "raman_active": false, "kinetic_energy": "Se 78%, Bi 20%"}, {"frequency_cm-1": 219, "symmetry": "Eu (⊥ c)", "relative_intensity": 100, "raman_active": false, "kinetic_energy": "O 93%", "motion": "stretches Bi–O"}, {"frequency_cm-1": 220, "symmetry": "Eg", "relative_intensity": null, "raman_active": true, "kinetic_energy": "O 95%", "motion": "stretches Bi–O"}, {"frequency_cm-1": 223, "symmetry": "A1g", "relative_intensity": null, "raman_active": true, "kinetic_energy": "Se 79%, Bi 21%"}, {"frequency_cm-1": 294, "symmetry": "A1g", "relative_intensity": null, "raman_active": true, "kinetic_energy": "Se 99%", "motion": "stretches Se–Se"}, {"frequency_cm-1": 350, "symmetry": "B2u", "relative_intensity": null, "raman_active": false, "kinetic_energy": "O 100%", "motion": "stretches Bi–O"}, {"frequency_cm-1": 352, "symmetry": "B1g", "relative_intensity": null, "raman_active": true, "kinetic_energy": "O 100%", "motion": "stretches Bi–O"}, {"frequency_cm-1": 381, "symmetry": "Eg", "relative_intensity": null, "raman_active": true, "kinetic_energy": "O 99%", "motion": "stretches Bi–O"}, {"frequency_cm-1": 381, "symmetry": "Eu (⊥ c)", "relative_intensity": 0, "raman_active": false, "kinetic_energy": "O 99%", "motion": "stretches Bi–O"}, {"frequency_cm-1": 426, "symmetry": "A2u (∥ c)", "relative_intensity": 43, "raman_active": false, "kinetic_energy": "O 92%", "motion": "stretches Bi–O"}, {"frequency_cm-1": 481, "symmetry": "A1g", "relative_intensity": null, "raman_active": true, "kinetic_energy": "O 94%", "motion": "stretches Bi–O"}]}, "structure": {"cell": {"a": 4.017, "c": 44.73}, "sites": [["Bi", "4e", 0, 0, 0.0579], ["Bi", "4e", 0, 0, 0.2049], ["Bi", "4e", 0, 0, 0.3869], ["O", "8g", 0, 0.5, 0.0856], ["Se", "4e", 0, 0, 0.146], ["Se", "4e", 0, 0, 0.2825], ["Se", "4e", 0, 0, 0.4738]], "relaxed_in": "r²SCAN+rVV10", "starting_structure": "a calculated one, made by putting other elements into a structure from the Materials Project or the Crystallography Open Database and relaxing it with the learned potential PET-OMat"}, "ground_state": {"method": "r²SCAN+rVV10", "program": "dft", "energy_above_hull_meV_per_atom": 39, "magnetic_order": "none"}, "notes_on_the_results": {"notes": ["The Born charges, as means over directions and each element's atoms, are 5.86 for Bi, −3.91 for O and −3.25 for Se. A line's dipole needn't follow from the mean Born charges, since their principal values run from 3.89 to 7.12 for Bi and from −7.35 to −0.98 for Se.", "The lowest vibration at Γ, at 9i cm⁻¹, is too near zero to tell whether the crystal would distort.", "Spin–orbit coupling more than halves the gap in r²SCAN+rVV10, so these values, which leave it out, may be far off."]}, "run_times": {"this_property": ["r²SCAN+rVV10 finite-difference Γ-point phonons with their ground state, 2 runs (16 atoms): 2.9 min (121 k-points) and 14 min (484 k-points) on 16 vCPUs (AMD EPYC).", "r²SCAN DFPT permittivity and Born charges with their ground state (16 atoms, 121 k-points, 225-point k-mesh for the density and further k-points of its own for the field's response): 1.7 min on 16 vCPUs (AMD EPYC).", "Together these used 5.0 vCPU-hours."]}}